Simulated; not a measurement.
{"formula": "Sc7Zr5", "space_group": "Cm", "property": "magnetic ground state among collinear orders", "method": {"name": "r²SCAN", "program": "dft", "known_error": "On metals with no moment on V to Ni or in an f shell in our tests, it told rightly whether a magnet has a net moment or is an antiferromagnet in 4 of 7, gave moments to 7 of 18 that have no magnetic order, and made weak magnets' moments several times too large. Its competing phases and elements may have used any of our builds. Put on one zero, their energies agreed within 0.13 meV per atom in nine of ten, but about one magnetic run in fifty ended in another state."}, "notes": ["The moments are spins alone, and a site's is that within a sphere whose radius is about 0.4 of its atom's shortest bond.", "A label such as Sc2 counts that element's sites, in the structure's order.", "The polarisation is averaged over about 0.1 eV."], "caution": "Some of these results are doubtful; see the notes after them.", "structure": {"cell": {"a": 13.763, "b": 4.561, "c": 10.295, "beta": 116.65}, "sites": [["Sc", "2a", 0, 0, 0], ["Sc", "2a", 0.0744, 0, 0.7396], ["Sc", "2a", 0.16, 0, 0.4885], ["Sc", "2a", 0.3258, 0, 0.9981], ["Sc", "2a", 0.4117, 0, 0.7383], ["Sc", "2a", 0.74, 0, 0.7374], ["Sc", "2a", 0.9093, 0, 0.2457], ["Zr", "2a", 0.243, 0, 0.2435], ["Zr", "2a", 0.4888, 0, 0.4927], ["Zr", "2a", 0.5836, 0, 0.2447], ["Zr", "2a", 0.6627, 0, 0.0032], ["Zr", "2a", 0.8277, 0, 0.4873]], "relaxed_in": "r²SCAN", "starting_structure": "a calculated one from the Alexandria database"}, "values": {"magnetic_order": "ferrimagnetic", "kind_of_order_is_decided_in_this_method": false, "net_moment_μB_per_formula_unit": 0.77, "magnetisation_T": 0.031, "site_moments_μB": {"Sc2": 0.08, "Sc3": 0.11, "Sc4": 0.07, "Sc5": 0.09, "Sc6": 0.26, "Sc7": -0.04, "Zr1": 0.03, "Zr2": 0.04, "Zr4": -0.13}, "spin_polarisation_at_fermi_level_percent": 2, "list_of_orders": [{"order": "parallel spins on Sc6 with Zr4 opposed", "energy_meV_per_magnetic_atom": 0}, {"order": "spins opposed in all of the Sc6–Sc6 pairs at 9.75 Å", "energy_meV_per_magnetic_atom": 1.7}, {"order": "no moments", "energy_meV_per_magnetic_atom": 3.7}]}, "ground_state": {"method": "r²SCAN", "program": "dft", "energy_above_hull_meV_per_atom": 69}, "notes_on_the_results": {"notes": ["By their coarse meshes of k-points, the list's energies can be several meV off.", "Another structure of this formula, one from our own calculations in space group P1, lies 58 meV per atom below the crystal.", "The magnetic order is undecided, since the lowest states are too close to rank with confidence. One of them has opposed spins and no net moment, and the values are for another. Spins are opposed in all of the Sc6–Zr4 pairs at 3.35 Å and in none of the Sc6–Sc6 pairs at 4.56 Å. DFT often gives a metal weak moments that the real one lacks, so this one's may not be real.", "No state is clearly lower than this one, of those found from seven collinear starts. The list's distances and energies, per magnetic atom, are from rougher runs with fewer k-points, on the structure relaxed from parallel spins. With the full k-points, and relaxed only where that promised a gain, the best other state whose large spins aren't parallel lies 1.6 meV per magnetic atom higher. One rougher run, whose opposed spins are slight within the atomic spheres, ended 2.4 meV per magnetic atom above parallel spins, and isn't counted among the other states. The atoms that count as magnetic here are 1/7 of the Sc and 1/5 of the Zr."]}}